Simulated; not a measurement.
{"formula": "Y2Pt3AgAl4", "space_group": "P-4m2", "property": "electric field gradients and quadrupole couplings", "method": {"name": "r²SCAN", "program": "dft", "known_error": "These runs use's own PAW data, which differ from the ground state's."}, "notes": ["The gradients are for atoms at rest. Vzz is the tensor's principal value of largest size. A coupling is the size of eQVzz/h, for the isotope's tabulated quadrupole moment Q (Stone, IAEA, INDC(NDS)-0833, 2021). A site's number counts its element's sites in the structure's order.", "Spin–orbit coupling is left out, which can move the gradients at and beside Pt. In our tests it moved some heavy elements' by next to nothing, and Bi's in Bi₂Se₃ by over half.", "At Y, Ag, Al1, Al2 and Al3, a coarser mesh of k-points may change the gradient by up to a quarter, or by 0.04 × 10²¹ V/m² where it is small."], "caution": "Some of these results are doubtful; see the notes after them.", "values": {"sites": {"Y": {"Vzz_1e21_V_per_m2": 5.01, "asymmetry": 0.15}, "Pt1": {"Vzz_1e21_V_per_m2": -8.56, "asymmetry": 0.0, "Vzz_axis": "along c"}, "Pt2": {"Vzz_1e21_V_per_m2": 5.26, "asymmetry": 0.46, "Vzz_axis": "along c (towards a neighbouring Al)"}, "Ag": {"Vzz_1e21_V_per_m2": 3.73, "asymmetry": 0.0}, "Al1": {"Vzz_1e21_V_per_m2": -0.29, "asymmetry": 0.0, "isotope": "27Al", "quadrupole_coupling_size_MHz": 1.02, "highest_NQR_line_MHz": 0.307}, "Al2": {"Vzz_1e21_V_per_m2": -0.38, "asymmetry": 0.0, "isotope": "27Al", "quadrupole_coupling_size_MHz": 1.34, "highest_NQR_line_MHz": 0.402}, "Al3": {"Vzz_1e21_V_per_m2": 1.61, "asymmetry": 0.7, "isotope": "27Al", "quadrupole_coupling_size_MHz": 5.7, "highest_NQR_line_MHz": 1.58}}}, "structure": {"cell": {"a": 4.223, "c": 10.447}, "sites": [["Y", "2g", 0, 0.5, 0.2574], ["Pt", "1a", 0, 0, 0], ["Pt", "2g", 0, 0.5, 0.6329], ["Ag", "1b", 0.5, 0.5, 0], ["Al", "1c", 0.5, 0.5, 0.5], ["Al", "1d", 0, 0, 0.5], ["Al", "2g", 0, 0.5, 0.8652]], "relaxed_in": "r²SCAN", "starting_structure": "a calculated one from the Alexandria database"}, "ground_state": {"method": "r²SCAN", "program": "dft", "energy_above_hull_meV_per_atom": 45, "magnetic_order": "none"}, "notes_on_the_results": {"notes": ["At Pt2, a coarser mesh of k-points changes the gradient by 8%.", "By Löwdin's projections in the DFT code, Pt1's d orbitals hold 9.09 electrons, and dxy + dx²−y² − (dxz + dyz)/2 − dz² is −0.03, with z along the axis of Vzz; Pt2's d orbitals hold 9.05 electrons, and dxy + dx²−y² − (dxz + dyz)/2 − dz² is 0.00, with z along the axis of Vzz. These counts move charge from anions to cations, so they compare only between sites with like neighbours, and to about 0.03 electron. A positive imbalance makes Vzz more positive, but uneven p orbitals, which aren't counted, often outweigh it.", "The gradient at Pt1 and Pt2 is what is left of large parts that cancel.", "We haven't compared a gradient at Pt1 and Pt2 with measurement, so the known error doesn't cover it."]}, "run_times": {"this_property": ["r²SCAN single point with electric field gradients (10 atoms, 2,250 k-points): 2.5 min on 4 vCPUs (Intel Xeon).", "r²SCAN single point with electric field gradients on a coarser k-mesh as a check (10 atoms, 968 k-points): 60 s on 4 vCPUs (Intel Xeon).", "r²SCAN single point (10 atoms, 486 k-points): 27 s on 4 vCPUs (AMD EPYC).", "Together these used 16 vCPU-minutes."]}}